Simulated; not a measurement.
{"formula": "Fe2As", "space_group": "P4/nmm", "property": "relaxed structure and ground state", "method": {"name": "r²SCAN+D3", "program": "dft", "in_general": "The crystal is relaxed with density functional theory in a plane-wave PAW code, using r²SCAN+D3, with spin. That is r²SCAN, a meta-GGA functional, with the D3(BJ) correction for dispersion forces. DFT starts from a learned potential's guess (PET-MAD or PET-OMat) where that lies near the starting structure, and from the starting structure too where the guess goes far. A few collinear magnetic orders are tried wherever a moment survives, and the relaxation keeps the starting symmetry unless such an order lowers it. All this is at 0 K, for perfectly ordered crystals, without zero-point energy, spin–orbit coupling or a Hubbard U. D3 adds an attraction between pairs of atoms, whose strength goes by their elements and their numbers of neighbours. It is used with Becke–Johnson damping and without its three-body term. D4 has one, but its pair terms differ too, since they depend on charges and have other fitted numbers. In the binding between layers, chains or molecules, that difference outweighed the triples in about half of 38 crystals that we compared. For some elements the pairs' strength can change abruptly with the number of neighbours, which put steps of up to 75 meV per atom in the energies of their measured crystals as we scaled the cells. Such steps turned up with Cr, Mn, Fe, Co, Ni, Ge, Mo, Tc, Ru, Pd, In, Sn, W, Re, Tl and Pb, though seldom with some of them.", "caveats": ["In our tests, without D3, r²SCAN made most magnetic metals' net moments too large, a few by over half. A weak moment can be several times too large, and even a large one may not be real.", "r²SCAN puts the magnetic metals Cr, Fe and Co too low in energy beside many of their compounds, so one that has been made can seem unstable, most of all where that element is among its competing phases. In our tests, the formation energies of CoSb, Co₂P, Zr₂Co, HfCo₂, FeGe, FeSi and Cr₃Si lay about 0.1 to 0.2 eV per atom above measured ones, but those of Pt's alloys with Cr or Fe (CrPt₃, FePt, FePt₃ and Fe₃Pt) lay about as far below."]}, "notes": ["r²SCAN puts the magnetic metals Cr, Fe and Co too low in energy beside many of their compounds, so one that has been made can seem unstable, most of all where that element is among its competing phases. In our tests, the formation energies of CoSb, Co₂P, Zr₂Co, HfCo₂, FeGe, FeSi and Cr₃Si lay about 0.1 to 0.2 eV per atom above measured ones, but those of Pt's alloys with Cr or Fe (CrPt₃, FePt, FePt₃ and Fe₃Pt) lay about as far below.", "In our tests, without D3, r²SCAN made most magnetic metals' net moments too large, a few by over half. A weak moment can be several times too large, and even a large one may not be real.", "The dispersion term of r²SCAN+D3 can change abruptly with an atom's number of neighbours. As we scaled measured crystals' cells, this put steps of up to 43 meV per atom in the energies of some with Fe. We didn't check this crystal or its elements' references for such a step. One could make its cell and energy wrong."], "structure": {"origin_choice": 2, "cell": {"a": 3.8, "c": 5.695}, "sites": [["Fe", "2a", 0.75, 0.25, 0], ["Fe", "2c", 0.25, 0.25, 0.282], ["As", "2c", 0.25, 0.25, 0.7179]], "relaxed_in": "r²SCAN+D3", "starting_structure": "a measured one from the Crystallography Open Database", "before_relaxation": {"space_group": "P4/nmm", "origin_choice": 2, "cell": {"a": 3.627, "c": 5.973}, "sites": [["Fe", "2a", 0.75, 0.25, 0], ["Fe", "2c", 0.25, 0.25, 0.33], ["As", "2c", 0.25, 0.25, 0.735]]}}, "values": {"volume_Å3_per_atom": 13.71, "density_g_per_cm3": 7.54, "formation_energy_eV_per_atom": -0.053, "band_gap_eV": 0.0, "magnetic_order": "antiferromagnetic", "net_spin_moment_μB_per_formula_unit": 0.0, "largest_atomic_spin_moment_μB": 2.9}, "measured": ["Measured at an unlisted temperature: a = 3.627 Å and c = 5.973 Å (Arkiv foer Kemi, Mineralogi och Geologi, B 12, 1, 1935; COD 1011298). Cells that old were often given in kX units, and so may be 0.2% too short. The relaxed volume is 4.7% larger. In the measured cell, the relaxed fractional coordinates put every atom within 0.29 Å of its measured place. One Fe atom's 4 nearest Fe in the measured crystal lie at a mean of 2.68 Å, and in the relaxed one the same atoms lie at a mean of 2.49 Å. Either the calculation or the measurement may be at fault, since published coordinates are often much less sure than the cell."], "notes_on_the_results": {"notes": ["Relaxed Fe₂As: space group P4/nmm, 6 atoms in the primitive cell, 13.71 Å³ per atom, 7.54 g/cm³", "Neighbours: Fe1 has 8 Fe (4 at 2.49 and 4 at 2.69 Å) and 4 As at 2.49 Å [FeAs₄ tetrahedron, angles 100 to 115°]. Fe2 has 5 As (1 at 2.48 and 4 at 2.69 Å) and 4 Fe at 2.49 Å [1 more As at 3.21 Å]. As has 9 Fe (1 at 2.48, 4 at 2.49 and 4 at 2.69 Å).", "DFT ends in this structure both from the starting structure and from a learned potential's guess.", "Formation energy: −0.053 eV per atom, from ferromagnetic bcc Fe (space group Im-3m) and grey As (space group R-3m).", "Magnetism: antiferromagnetic, with no net moment. Spins are parallel out to 2.69 Å, and opposed in all of the Fe2–Fe2 pairs at 3.66 Å and in none of the Fe1–Fe1 pairs at 3.80 Å. The spins form (001) layers 1.6 to 2.5 Å apart, three up and three down. The moments within atomic spheres, whose radii are about 0.4 of each atom's shortest bond and so grow with it, are Fe1 ±2.55, Fe2 ±2.90 μB.", "This is the lowest state found from 16 collinear starts. On the structure relaxed from parallel spins, rougher runs with fewer k-points give the states these energies in meV per Fe, by the share of pairs that are opposed: this order (none of Fe1–Fe2 at 2.51 Å, none of Fe1–Fe1 at 2.66 Å and all of Fe2–Fe2 at 3.64 Å), −0.1; parallel, 0; 1/4 of Fe1–Fe2 at 2.51 Å, 1/4 of Fe1–Fe1 at 2.66 Å and half of Fe2–Fe2 at 3.64 Å, +55; all of Fe1–Fe2 at 2.51 Å, none of Fe1–Fe1 at 2.66 Å and all of Fe2–Fe2 at 3.64 Å, +261. With each relaxed and with the full k-points, this state lies 5.7 meV per Fe below parallel spins. The list leaves out further states, from +59 up.", "Band gap (r²SCAN+D3): none, so it is a metal. The density of states at the Fermi level, averaged over about 0.1 eV, is 0.45 per eV per atom."]}, "run_times": {"this_calculation": ["r²SCAN+D3 single point, 17 runs: from 7 s (6 atoms, 384 k-points, spin-polarised, light settings) to 29 s (12 atoms, 200 k-points, spin-polarised, light settings) on 4 vCPUs, summing to 4.4 min.", "r²SCAN+D3 single point, 8 runs (spin-polarised): from 6 s (12 atoms, 192 k-points, light settings) to 15 s (24 atoms, 128 k-points, light settings) on 16 vCPUs, summing to 71 s.", "r²SCAN+D3 relaxation, 9 runs (spin-polarised): from 10 s (12 atoms, 240 k-points, 2 steps) to 2.5 min (24 atoms, 128 k-points, 10 steps) on 16 vCPUs, summing to 5.9 min.", "r²SCAN+D3 relaxation (6 atoms, 192 k-points, spin-polarised, 7 steps): 19 s on 4 vCPUs (Intel Xeon).", "r²SCAN+D3 single point (6 atoms, 384 k-points, spin-polarised, light settings): 10 s on 4 vCPUs (AMD EPYC).", "r²SCAN+D3 single point with band energies (12 atoms, 600 k-points, bands at 126 k-points, spin-polarised): 23 s on 16 vCPUs (AMD EPYC).", "s-dftd3, D3 dispersion energies at several volumes (6 atoms): 1 s on 4 vCPUs (AMD EPYC).", "Together these used 2.3 vCPU-hours."]}}